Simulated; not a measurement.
{"film": "amorphous Ga–Zn oxide (Ga:Zn = 5:1)", "defect": "an oxygen vacancy", "series": "Oxygen vacancies in amorphous Ga–Zn oxide (Ga:Zn = 5:1), from site to site", "method": "Plane-wave PAW DFT in our DFT code, at the one k-point (¼, ¼, ¼) and at the film's own fixed lattice. r²SCAN found the structures, with the middle of a smooth cutoff at 330 eV in the searches and then at 540 eV. HSE06, DD-PBE0 and HISS are single points at those structures, at 510 eV. DD-PBE0 has 1/ε∞ = 0.309 of exact exchange, by the film's calculated ε∞, and HISS is a double range-separated hybrid. An even number of electrons was relaxed without spin, and then tested for a lower magnetic state in r²SCAN, but in the hybrids only at saddles with a narrow gap. \"HSE06, relaxed\" is no single point, but has each structure converged again in HSE06. At each charge DFT relaxed starting structures about the site, and for a full shell that stayed there a learned potential proposed more. The lowest form at the site was taken, which needn't be the lowest in the cell. Where hops were searched, it then settled, step by step, into any lower minimum that it reaches with its electrons kept, either over less than 0.2 eV or, if that minimum is no hop away, by a way no higher than its lowest hop. Values are for the settled form unless they say otherwise. A vacancy lies at that O site of the perfect film which is left over when all O are matched to those by the least movement, so it can move while trapped electrons stay on some of the same metals. An ionised one often settles at another site, and its main level then includes that move. Annealing, which wasn't done, would let an ionised one find lower sites and the glass close up further about it, and so raise its levels. A formation energy has the Fermi level at the conduction edge, counts O from ½O₂ and H from ½H₂ at rest, and has Kumagai and Oba's correction for a charge's images. A level (q/q′) is the Fermi level at which those charges tie. Levels are counted from the same method's conduction edge in the perfect cell, with its atoms at rest, so a negative one is in the gap and a positive one in the band. That edge is at Γ, from a 2×2×2 mesh. Electrons that spread over more than a quarter of the atoms are the band's, and give no value. Atoms' shares and charges, lengths and harmonic wavenumbers are r²SCAN's. A free energy adds the ideal gas and three modes for each atom that comes or goes, and no other change in the film's vibrations or edges. To see whether the glass itself had relaxed, each full shell's form was undone, with any missing O put back in the best of up to 25 holes. A form one hop away wasn't, and may include such a gain. It's the end of one of the lowest few hops, and others may end lower. In, Ga and Zn count as bonded to O within 2.65, 2.35 and 2.5 Å, and to H within 2.45, 2.2 and 2.25. A bond to O is broken or made if it passes that by 0.15 Å on both sides. Coordinates are in Å from the O, the vacant site, the H or the middle of two H.", "film's_making": "The film is modelled by 8 cubic, periodic and stoichiometric cells of 174 atoms, with no surface and no hydrogen of their own. A learned potential cooled each from a melt, at 10 K/ps from 1,900 to 700 K, at no pressure. r²SCAN relaxed the cells to zero pressure, though a cube keeps a shear stress of about 1 GPa, and aged them: it put a vacancy (neutral, and +2) or a proton at each O, or a hydride beside each metal atom, relaxed, undid that and relaxed again, and kept any form that was over 0.04 eV lower with no O–O or metal–metal bond. A wider search can still find lower ones. A sputtered or ALD film isn't made so, and its structure may differ.", "known_errors": "At 34 sites r²SCAN's search was repeated with twice the effort and another seed. Of their 60 forms, 49 kept their energy within 0.05 eV. Seven came out lower, by up to 0.4 eV (about 30% of r²SCAN's gap), and four higher, by up to 0.75. Forms in five compositions were relaxed again in cells eight times as large, in r²SCAN at the lower cutoff and with no new search. Some bare vacancies then gave their electrons to the band, and fell by 0.4 to 1.5 eV (30% of r²SCAN's gap or more), so the small cell can hold forms that a film wouldn't. They were all three neutral ones whose filled level lay within 0.3 eV of the conduction edge, three of 13 from there to 0.7, and seven of nine at +1 within 0.6, but none of 13 deeper forms. With electrons kept at the defect, 39 levels moved by 0.05 eV (root mean square; 4% of that gap), and 81 formation energies by 0.06, but 20 others, in which more than five atoms move over 0.5 Å, by 0.18 (15%). At the same structures, 16 r²SCAN levels differed in VASP by 0.04 eV, and 40 formation energies by 0.07 (root mean squares; 3 and 5% of the gap). From each method's conduction edge, 29 levels lay on average 0.57 eV higher in r²SCAN than in the RPA with G₀W₀'s edge, and 0.40 higher in HSE06 (19 and 14% of G₀W₀'s gap). DD-PBE0's and HISS's differed from the RPA's by 2 and 5% of it (root mean squares), though their gaps are 17% wider. Where the ionised vacancy barely stays at its site, how far it settles depends on the search. ", "lab_check": "We found no measured thermodynamic level or formation energy of this defect in an amorphous film, so those and their trends with composition are unchecked. In crystalline ZnO, each method makes the vacancy deep, with no stable +1 charge, as is observed. Its filled level's depth there was 32% (1.0 eV) less than its absorption peak's energy in HSE06, which misses our bar of 0.8 eV, and 9 to 11% less in DD-PBE0 and HISS. With no bar set, 53 neutral vacancies' filled levels in amorphous InGaZnO₄ were compared with the mean optical depths of states in two sorts of transistor, which were put down to vacancies only by comparison with DFT. On average HSE06's were 17 and 31% too shallow, DD-PBE0's 36 and 13% too deep, and HISS's within 15%. HSE06's gap of amorphous InGaZnO₄ is 21% under measured ones, and DD-PBE0's and HISS's are 8 to 9% over.", "cell": {"atoms": "Ga60 Zn12 O102", "side_Å": 12.8, "film's_density_g/cm³": 5.2}, "site": "cell 8, site 133 (Ga3), an O that was chosen at random, apart from its cell's others", "that_O_in_the_perfect_film": {"its_metals_(and_how_many_O_each_has)": "Ga at 1.89 Å (4 O), Ga at 1.92 Å (5 O), Ga at 1.92 Å (4 O)", "Bader_charge_e": -1.32, "electron's_potential_energy_over_the_mean_at_O_eV": -0.73, "atoms_within_3.5_Å_xyz": "O 0.00 0.00 0.00; Ga 1.70 -0.79 0.22; Ga -1.53 -0.80 0.84; Ga -0.15 1.82 -0.60; O -1.89 1.74 -1.30; O 2.05 1.88 0.83; O -1.21 -2.66 0.08; O -2.19 0.75 1.81; O 1.57 -2.63 0.03; O 2.32 -0.57 1.95; O -0.38 2.99 0.81; O 3.06 -0.11 -0.80; O -1.08 -1.80 2.44; O -3.15 -0.91 -0.12; O 1.03 2.53 -1.85; Ga -1.05 2.15 2.30; Ga 0.11 -3.20 -1.12; Ga 2.07 1.15 2.52"}, "cell's_gap_eV": {"r²SCAN": 2.38, "HSE06": 3.63, "DD-PBE0": 4.95, "HISS": 4.63, "HSE06, relaxed": 3.66}, "calculated_static_permittivity_in_the_correction": 11.0, "charges": [{"charge": "+2", "starting_structures": "23, of which 23 went to another place or bonding", "has_settled_at_another_O_site": {"its_metals_(and_how_many_O_each_has)": "Ga at 1.87 Å (4 O), Ga at 1.87 Å (5 O), Ga at 1.94 Å (5 O)", "Bader_charge_e": -1.3, "electron's_potential_energy_over_the_mean_at_O_eV": -0.18}, "from_the_chosen_site_Å": 5.1, "film's_change": {"furthest_move": "O by 3.07 Å", "move_over_0.5_Å": "14 O, 2 Zn and 7 Ga", "bonds_broken": "12 Ga–O and 5 Zn–O", "bonds_made": "9 Ga–O and 2 Zn–O"}, "atoms_within_3.5_Å_xyz": "O 0.19 -1.53 0.06; O -0.21 1.19 -1.01; Ga -0.62 -0.60 -1.51; Ga -0.73 -1.18 1.67; Ga 1.60 1.90 -0.70; O -2.36 -1.33 -0.97; O -1.90 0.05 2.34; O 0.44 1.14 2.81; O 2.79 1.16 0.64; O 2.15 0.81 -2.11; O 0.92 3.06 0.72; O -1.88 2.50 1.09; O -0.08 -2.11 -2.57; O -1.37 0.36 -3.09; Ga 1.07 -3.21 0.31; O 0.51 -1.64 2.97; Ga -1.09 2.12 -2.50", "formation_energy_eV": {"r²SCAN": 3.68, "HSE06": 3.96, "DD-PBE0": 5.12, "HISS": 4.94, "HSE06, relaxed": 4.01}, "of_which_the_images'_correction_in_r²SCAN_eV": 0.31}, {"charge": "+1", "starting_structures": "4, of which 2 gave electrons to the conduction band", "trapped_electrons": {"of_the_highest_filled_level": "Ga with 3 O has 37% (and gains 0.52 e)"}, "has_settled_at_another_O_site": {"its_metals_(and_how_many_O_each_has)": "Ga at 1.85 Å (4 O), Ga at 1.93 Å (5 O), Ga at 2.01 Å (5 O), Ga at 2.13 Å (5 O)", "Bader_charge_e": -1.34, "electron's_potential_energy_over_the_mean_at_O_eV": -0.01}, "from_the_chosen_site_Å": 4.89, "film's_change": {"furthest_move": "O by 1.96 Å", "move_over_0.5_Å": "3 O", "bonds_broken": "3 Ga–O", "bonds_made": "2 Ga–O"}, "trapped_electrons'_Kohn–Sham_level_eV": {"r²SCAN": -0.88, "HSE06": -1.44, "DD-PBE0": -2.56, "HISS": -2.02, "HSE06, relaxed": -1.53}, "formation_energy_eV": {"r²SCAN": 5.43, "HSE06": 5.58, "DD-PBE0": 6.24, "HISS": 6.35, "HSE06, relaxed": 5.59}, "of_which_the_images'_correction_in_r²SCAN_eV": 0.17}, {"charge": "0", "starting_structures": "27, of which 6 gave electrons to the conduction band", "trapped_electrons": {"of_the_highest_filled_level": "Ga with 3 O has 22% (and gains 0.65 e), Ga with 3 O has 19% (and gains 0.59 e)", "closest_of_those_metals": "Ga–Ga at 2.63 Å, against 3.30 in the perfect film"}, "film's_change": {"furthest_move": "O by 1.30 Å", "move_over_0.5_Å": "5 O, 3 Ga and 1 Zn", "bonds_broken": "4 Ga–O and 1 Zn–O", "bonds_made": "2 Ga–O and 1 Zn–O"}, "atoms_within_3.5_Å_xyz": "Ga 1.57 -0.49 0.12; Ga 0.10 1.56 -0.61; Ga -1.63 -1.16 1.03; O -1.00 0.29 2.00; O -1.31 -2.31 -0.33; O -1.74 1.64 -1.23; O 1.47 -2.41 0.05; O -0.17 2.88 0.73; O 2.39 -0.44 1.84; Ga -0.74 2.11 2.28; O 3.17 -0.11 -0.82; Ga 0.15 -3.07 -1.14; O -3.24 -0.79 0.19; O 1.08 2.60 -1.91; O 2.54 2.15 0.98", "trapped_electrons'_Kohn–Sham_level_eV": {"r²SCAN": -2.07, "HSE06": -2.85, "DD-PBE0": -4.03, "HISS": -3.57, "HSE06, relaxed": -2.83}, "formation_energy_eV": {"r²SCAN": 4.72, "HSE06": 4.54, "DD-PBE0": 4.65, "HISS": 4.91, "HSE06, relaxed": 4.54}, "a_lower_form_one_hop_away": {"hop": "the vacancy moves", "barrier_in_r²SCAN_eV": 1.46, "formation_energy_eV": {"r²SCAN": 4.64, "HSE06": 4.48, "DD-PBE0": 4.64, "HISS": 5.01, "HSE06, relaxed": 4.48}}}], "level_(+2/0)_from_the_conduction_edge_eV": {"r²SCAN": 0.52, "HSE06": 0.29, "DD-PBE0": -0.24, "HISS": -0.02, "HSE06, relaxed": 0.26}, "that_level_with_the_lower_forms_one_hop_away_eV": {"r²SCAN": 0.48, "HSE06": 0.26, "DD-PBE0": -0.24, "HISS": 0.03, "HSE06, relaxed": 0.23}, "stable_charge_at_the_conduction_edge,_before_any_hop": {"r²SCAN": "+2", "HSE06": "+2", "DD-PBE0": "0", "HISS": "0", "HSE06, relaxed": "+2"}, "those_methods_agree_on_it": false, "notes": ["At charge +2, it settled further once its search was pooled with another in this cell.", "At charge +2, the film doesn't go back once the defect is undone, but in r²SCAN stays 0.17 eV over where it began.", "At charge 0, the film doesn't go back once the defect is undone, but in r²SCAN stays 0.10 eV over where it began.", "In HISS, the other charge is the stable one after that hop."], "note_on_the_runs": "A run of rough relaxations has up to four, with the time of all and the steps of the longest.", "run_times": ["rough r²SCAN relaxations of a search, in our DFT code, 38 runs (173 to 174 atoms): 65 to 2,012 s each on 4 vCPUs (AMD EPYC, AMD EPYC 9755, Intel Xeon).", "relaxations with a learned potential, and not DFT (173 atoms): 6 s on one shared H100.", "r²SCAN relaxation and single point, in our DFT code, 6 runs (173 to 174 atoms): 141 to 2,053 s each on 8 vCPUs (AMD EPYC, AMD EPYC 9755, Intel Xeon).", "single points in HSE06, DD-PBE0, HISS, with the search for lower states, in our DFT code, 3 runs (173 to 174 atoms): 37 to 134 s each on one H100.", "HSE06 relaxation and single point, in our DFT code, 3 runs (173 to 174 atoms): 20 to 62 s each on one H100.", "rough r²SCAN relaxations of a search, in our DFT code, 4 runs (173 atoms): 154 to 453 s each on 8 vCPUs (AMD EPYC, AMD EPYC 9755).", "single points in HSE06, DD-PBE0, HISS, with the search for lower states, in our DFT code (173 atoms): 1,545 s on 16 vCPUs (AMD EPYC 9755).", "HSE06 relaxation and single point, in our DFT code (173 atoms): 904 s on 16 vCPUs (AMD EPYC).", "the molecule O₂ in each method, in our DFT code (2 atoms): 44 s on one H200.", "r²SCAN force constants by finite differences, in our DFT code (174 atoms): 424 s on 8 vCPUs (AMD EPYC 9755).", "single points in r²SCAN, HSE06, DD-PBE0, HISS, with the search for lower states, in our DFT code (174 atoms): 127 s on one H100.", "single points in HSE06, with the search for lower states, in our DFT code (174 atoms): 49 s on one H100."]}